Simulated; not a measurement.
{"step": "MoCl4* + SiH3* → MoCl3* + SiH3Cl*", "face": "tetragonal MoSi₂(110)", "about": "Part of a network of reactions for the thermal atomic layer deposition of MoSi2 on itself. The slab was cut from the crystal at rev-vdW-DF2's lattice (a = 3.215, c = 7.867 Å), and is 6.8 Å thick, with its lowest 50% of atoms held and Mo and Si outermost. In rev-vdW-DF2 its surface energy is 8% above that of the lowest face that was tried, (112), at chemical potentials midway between those of the film's equilibria with its two neighbouring solids. In rev-vdW-DF2's tests of this slab with Cl, CO and an adatom, a finer k-mesh than the energies' moved an energy of adsorption by up to 0.005 eV (0.2%), a wider cell (where the site was the same) by 0.007 eV (0.3%), and more held layers by 0.04 eV (2.1%), where the percentages are of those energies' mean size. The film is taken to be this form of the crystal, though it may grow in another, or be amorphous.", "method": "Plane-wave PAW DFT in our DFT code. rev-vdW-DF2 made the structures and vibrations, from starts that learned potentials proposed, and r²SCAN+rVV10, optB88-vdW and RPBE are single points on those structures. optB88-vdW is close kin to rev-vdW-DF2, so their agreement shows little, and RPBE has no dispersion, so it binds large fragments too weakly. A star marks what is adsorbed. Each fragment is alone in its cell on a clean face, where a film that grows is crowded and rough. Energies are electronic, with no zero-point energy unless they say so. The slab is Mo28Si56, with its lowest 42 atoms held, in a cell of 1.25 nm² by 22.5 Å, with a dipole correction. Its k-mesh is 2×2 shifted for structures and 3×3 for energies, which are extrapolated from a Gaussian smearing of 0.2 eV. Each energy had a search for lower electronic states. rev-vdW-DF2's also tested for a magnet, and the other methods have spin only where it found one. Wavenumbers are with the slab held still, so by the reduced mass the stretch of a bond to one of its atoms is too low, by up to about half where that atom is much the lighter. Reactants and products are each at their lowest found, and apart, from runs that aren't among those timed here. For a metal complex that any cycle doses, a whole silane, H2, O2, O3 and N2O, that is only among the forms in which it lands from the gas. Atoms count as bonded within 1.22 times the sum of their covalent radii plus 0.1 Å, and hollows of different stacking aren't told apart.", "search": "The learned potential PET-MAD began 36 scans and 80 guesses with the bonds half made, and refined the lowest, which it also tried at 24 other places. Another learned potential climbed from 32 copies of the lowest tops. DFT tried 2 of the lowest paths, and a lower one may exist. Moves between sites and conformers are taken to be faster than the step. One calculator jumped between all these structures, which is the likely cause of any warning on its trajectory's energy.", "known_errors": ["Against 15 barriers of small molecules on Ru, Rh, Ir and NiAl, derived from measurements (three are those of functionals that match molecular beams, one of them RPBE), the mean absolute error was 0.41 eV (46% of the mean size) in rev-vdW-DF2, 0.50 (55%) in r²SCAN+rVV10, 0.35 (39%) in optB88-vdW and 0.16 (18%) in RPBE. On average rev-vdW-DF2 put the 7 from the gas 0.56 eV (77%) too low, the 5 splittings on the surface 0.29 eV (31%) too low and the 3 recombinations 0.28 eV (22%) too high. In rev-vdW-DF2, 29 differences between them of over 0.2 eV (0.87 on average) were 58% off, and 86% had the right sign. So rev-vdW-DF2 missed our pass mark (0.2 eV and 25%, with differences under 50% off and 85% right in sign). RPBE met it. Trends between faces are barely tested. No measured case had a halogen, a precursor or a large ligand, or was on Mo or a silicide.", "In all 26 whole reactions that were checked against tabulated enthalpies (of metal halides, carbonyls and RuO₄), all four methods put the way from the gaseous precursor to the film too far uphill, by a mean 1.6 to 1.9 eV a molecule (47% to 57% of the mean size). Their spread doesn't show this error, and how it's shared among the steps is unknown.", "A random 162 steps were searched again on PET-MAD alone, about three times as hard and from another seed. In rev-vdW-DF2 its top was over 0.1 eV lower (about 14% of a typical barrier) in 24, and that much higher in 11. Only 10 of the lower ones were converged saddles that lead to the products, and those were at most 0.5 eV lower.", "As a test of the program alone, VASP made r²SCAN+rVV10 single points on the same structures for 1099 steps of smaller fragments without spin. Its barriers differed from our DFT code's by a mean 0.004 eV (0.6% of their mean size), and by at most 0.03."], "outcome": "The top is a saddle that was converged on DFT's forces, with a negative curvature along its mode. DFT relaxations from its two sides gave the structures before and after it. Those could stop at 0.05 eV/Å, so either may be a shelf and no true minimum.", "top_above_the_reactants_eV": {"rev-vdW-DF2": 0.82, "r²SCAN+rVV10": 0.82, "optB88-vdW": 0.78, "RPBE": 0.81, "range": "0.04 eV, 5% of their mean size (0.04 eV without RPBE)"}, "reaction_energy_eV": {"rev-vdW-DF2": 0.5, "r²SCAN+rVV10": 0.42, "optB88-vdW": 0.48, "RPBE": 0.38, "range": "0.12 eV, 27% of their mean size (0.08 eV without RPBE)", "signs": "agree"}, "rates": {"about": "By transition-state theory, at kT/h over the highest in free energy of the top and the two sides, with no tunnelling, diffusion or count of equivalent paths. Where two fragments meet, a constant is per site, and is to be multiplied by both coverages. The adsorbate's atoms vibrate harmonically on a rigid slab, with imaginary modes and those under 50 cm⁻¹ raised to that, which understates the entropy of what is loosely bound.", "°C": [200, 300, 400], "forward": {"rev-vdW-DF2_zero_point_change_to_the_top_eV": -0.01, "rev-vdW-DF2_prefactor_over_the_top_at_300_°C_per_s": "2.1e+13", "log10_rate_constant_per_s": {"rev-vdW-DF2": [4.7, 6.2, 7.3], "r²SCAN+rVV10": [4.7, 6.2, 7.3], "optB88-vdW": [5.1, 6.6, 7.6], "RPBE": [4.8, 6.3, 7.4], "range": [0.4, 0.4, 0.3], "range_without_RPBE": [0.4, 0.4, 0.3]}}, "backward": {"rev-vdW-DF2_zero_point_change_to_the_top_eV": -0.01, "rev-vdW-DF2_prefactor_over_the_top_at_300_°C_per_s": "4.1e+12", "log10_rate_constant_per_s": {"rev-vdW-DF2": [9.3, 9.9, 10.3], "r²SCAN+rVV10": [8.4, 9.2, 9.7], "optB88-vdW": [9.5, 10.0, 10.4], "RPBE": [8.1, 8.9, 9.5], "range": [1.4, 1.1, 0.9], "range_without_RPBE": [1.1, 0.8, 0.7]}}}, "in_rev-vdW-DF2": {"apart": {"MoCl4*": "Mo to 2 Mo and 2 Si; Cl to 1 Mo (×4)", "SiH3*": "Si to 1 Mo and 1 Si; H to 1 Mo", "MoCl3*": "Mo to 2 Mo and 2 Si; Cl to 1 Mo (×3)", "SiH3Cl*": "Si to 1 Mo; H to 1 Mo; Cl to 1 Mo"}, "along_the_path": {"before": {"eV_against_the_top_on_the_structures_mesh": -0.83, "parting_Mo1–Cl4_Å": 2.47, "forming_Cl4–Si6_Å": 4.83, "bonded": "Mo to 2 Mo and 2 Si; Cl to 1 Mo (×4); Si to 1 Mo and 1 Si; H to 1 Mo"}, "top": {"eV_against_the_top_on_the_structures_mesh": 0.0, "parting_Mo1–Cl4_Å": 4.74, "forming_Cl4–Si6_Å": 2.97, "bonded": "Mo to 2 Mo and 2 Si; Cl to 1 Mo (×4); Si to 1 Mo and 1 Si; H to 1 Mo"}, "after": {"eV_against_the_top_on_the_structures_mesh": -0.23, "parting_Mo1–Cl4_Å": 5.18, "forming_Cl4–Si6_Å": 2.41, "bonded": "Mo to 2 Mo and 2 Si; Cl to 1 Mo (×4); Si to 1 Mo; H to 1 Mo"}}, "at_the_top": {"bonds_to_the_slab_Å": {"Mo1–Si(s)": [2.39, 2.5], "Mo1–Mo(s)": [3.08, 3.08], "Cl2–Mo(s)": [2.55], "Cl3–Mo(s)": [2.53], "Cl4–Mo(s)": [2.48], "Cl5–Mo(s)": [2.7], "Si6–Si(s)": [2.54], "Si6–Mo(s)": [2.6], "H8–Mo(s)": [1.87]}, "own_bonds_Å": {"Mo1–Cl2": 2.38, "Mo1–Cl3": 2.38, "Mo1–Cl5": 2.57, "Si6–H7": 1.49, "Si6–H8": 1.66, "Si6–H9": 1.49}, "bader_charge_e": -1.5, "bader_charges_e": {"Mo1": 0.79, "Cl2": -0.56, "Cl3": -0.56, "Cl4": -0.57, "Cl5": -0.57, "Si6": 1.77, "H7": -0.62, "H8": -0.56, "H9": -0.63}, "work_function_eV": {"clean": 4.45, "with_it": 4.93}, "d_band_centre_of_the_bonded_atoms_when_clean_eV": -0.11, "moment_of_the_cell_μB": 1.55, "largest_move_of_a_slab_atom_Å": 0.15, "wavenumbers_cm-1": "75i 52 68 72 78 87 101 109 131 136 175 184 193 204 231 260 294 328 403 444 596 715 898 1304 1392 2143 2166", "structure_Å": "Mo1 0.00 0.00 2.01; Cl2 0.16 2.31 2.53; Cl3 -0.83 -2.17 2.51; Cl4 -4.65 0.84 2.38; Cl5 2.48 -0.55 2.40; Si6 -7.01 2.64 2.21; H7 -7.98 1.95 3.11; H8 -7.93 3.95 1.77; H9 -5.93 3.30 2.99; Si(s) 1.08 -0.23 -0.12; Si(s) -1.58 0.31 0.10; Mo(s) 0.20 2.30 -0.03; Mo(s) -0.67 -2.21 -0.02; Mo(s) -4.12 0.82 -0.04; Mo(s) 3.58 -0.70 -0.06; Si(s) -6.73 1.23 0.11; Mo(s) -7.53 3.80 -0.06"}}, "run_times": ["a search for a fragment's poses with the learned potential PET-MAD (89 atoms): 1,693 s on 16 vCPUs (Intel Xeon).", "a search for a step's saddles with the learned potential PET-MAD (93 atoms): 2,695 s on 16 vCPUs (Intel Xeon).", "rev-vdW-DF2 search for a saddle and its ends in our DFT code, with the learned potential PET-MAD choosing the steps, 2 runs (93 atoms): 490 to 4,226 s each on 16 vCPUs (Intel Xeon).", "rev-vdW-DF2 relaxation of a slab in our DFT code (84 atoms): 23 s on 16 vCPUs (AMD EPYC).", "rev-vdW-DF2 single point on a slab in our DFT code, with a search for lower electronic states, 3 runs (84 to 93 atoms): 35 to 324 s each on 16 vCPUs (AMD EPYC, Intel Xeon).", "r²SCAN+rVV10 single point on a slab in our DFT code, with a search for lower electronic states, 2 runs (84 to 93 atoms): 251 to 321 s each on 16 vCPUs (AMD EPYC, Intel Xeon).", "optB88-vdW single point on a slab in our DFT code, with a search for lower electronic states, 2 runs (84 to 93 atoms): 63 to 358 s each on 16 vCPUs (Intel Xeon).", "RPBE single point on a slab in our DFT code, with a search for lower electronic states, 2 runs (84 to 93 atoms): 101 to 374 s each on 16 vCPUs (Intel Xeon).", "searches for saddles and their ends with a learned potential, and not DFT (93 atoms): 33 s on one shared H100.", "rev-vdW-DF2 force constants of an adsorbate by finite differences in our DFT code, 2 runs (93 atoms): 686 to 1,627 s each on 16 vCPUs (AMD EPYC, Intel Xeon)."]}